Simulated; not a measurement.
{"formula": "NiPd6Zn5", "space_group": "Cmmm", "property": "magnetic ground state among collinear orders", "method": {"name": "r²SCAN", "program": "dft", "known_error": "On metals of V to Ni other than oxides and halides in our tests, it told rightly whether a magnet has a net moment or is an antiferromagnet in 82 of 96, made strong magnets' net moments 14% too large on average, and gave moments to 13 of 22 that have no magnetic order. Its competing phases and elements may have used any of our builds. Put on one zero, their energies agreed within 0.13 meV per atom in nine of ten, but about one magnetic run in fifty ended in another state."}, "notes": ["The moments are spins alone, and a site's is that within a sphere whose radius is about 0.4 of its atom's shortest bond.", "Plain r²SCAN's moments in the antiferromagnetic metals that we tested were about right where the measured ones are large, but 1 to 2 μB too high where those are about 2 μB or less. Plain r²SCAN also gives moments, small or large, to many metals that have no magnetic order."], "caution": "Some of these results are doubtful; see the notes after them.", "structure": {"cell": {"a": 4.085, "b": 12.261, "c": 6.586}, "sites": [["Ni", "2a", 0, 0, 0], ["Pd", "4l", 0, 0.5, 0.2534], ["Pd", "8n", 0, 0.1671, 0.2481], ["Zn", "2d", 0, 0, 0.5], ["Zn", "4i", 0, 0.3394, 0], ["Zn", "4j", 0, 0.3334, 0.5]], "relaxed_in": "r²SCAN", "starting_structure": "a calculated one from the Alexandria database"}, "values": {"magnetic_order": "antiferromagnetic", "kind_of_order_is_decided_in_this_method": true, "net_moment_μB_per_formula_unit": 0.0, "site_moments_μB": {"Ni": [0.79, -0.79]}, "list_of_orders": [{"order": "the ground state's order (spins opposed in none of the Ni–Ni pairs at 4.08 Å, all at 6.47 Å and all at 6.59 Å)", "energy_meV_per_magnetic_atom": -25}, {"order": "spins opposed in all of the Ni–Ni pairs at 4.08 Å, half at 6.47 Å and all at 6.59 Å", "energy_meV_per_magnetic_atom": -7.5}, {"order": "spins opposed in all of the Ni–Ni pairs at 4.08 Å, half at 6.47 Å and none at 6.59 Å (0.6 μB on Ni)", "energy_meV_per_magnetic_atom": -6.7}, {"order": "parallel spins", "energy_meV_per_magnetic_atom": 0}]}, "ground_state": {"method": "r²SCAN", "program": "dft", "energy_above_hull_meV_per_atom": 18}, "notes_on_the_results": {"notes": ["By their coarse meshes of k-points, the list's energies can be several meV off.", "Spins are parallel out to 4.09 Å, and opposed in all of the Ni–Ni pairs at 6.46 Å and in all at 6.59 Å.", "This is the lowest state found from seven collinear starts. The list's distances and energies, per Ni, are from rougher runs with fewer k-points, on the structure relaxed from parallel spins. With the two compared states relaxed and with the full k-points, this state lies 15.5 meV per Ni below parallel spins. The list leaves out further states, from +0.3 up."]}}